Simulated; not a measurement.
{"series": "Exchange of hydroxide, oxide or water for Cl⁻, and a proton, to give M(V) with 2 × chloride, at a net charge of 0", "what_changes": "the element M", "about": "These values are gathered from the members' own records, and the series may have further members that aren't given here. A pair of members is compared in the methods that have both. The methods disagree on it if two put it in opposite orders, each by more than any stated margin, and it's otherwise too close to tell if one is within that margin. Signs are counted likewise. A percentage is null where the mean size is within the margin. Agreement between methods doesn't show that they're right.", "quantities": [{"quantity": "log₁₀ K of exchange, with 12 outer waters", "methods_and_checks": ["Single points in def2-TZVPD and SMD water, with any CCSD(T) in a local approximation (DLPNO) and near its basis limit, on B3LYP-D4's structures and vibrations of the lowest forms that a learned potential proposed, at 25 °C. Any CCSD(T) has ωB97M-V's outer waters. All methods share their arrangements, which scatter by about 6 kJ/mol a solute, so small differences between members may be chance. We found too few measured constants of this sort to check it. As a rough guide, this is the check of our binding constants. Against 553 binding constants that were measured, or follow from measured constants, ωB97M-V's values with 12 outer waters were 2.5 powers of ten off on average (50% of their mean size), with a mean error of +1.8.", {"for": ["V", "Nb", "Ta"], "about": "The local approximation can err more for a metal's oxo ions than for other species. On seven such reactions it was within 0.04 eV of canonical CCSD(T) for four, and off by 1.0, 2.2 and 2.3 powers of ten for the rest, the last being for HMnO₄'s pKa with no outer waters, which it puts at −2.0 against the canonical −4.3 (about 50% off)."}], "members": [{"member": "V", "note": "[VO₂Cl(H₂O)₃] + Cl⁻ + H⁺ ⇌ [VOCl₂(OH)(H₂O)₂] + H₂O. Its record lists a doubt.", "ωB97M-V": -2.8, "PBE0-D3(BJ)": -3.3, "r²SCAN-D4": -3.3, "CCSD(T)": -5.2}, {"member": "Nb", "note": "[NbOCl(OH)₂(H₂O)₂] + Cl⁻ + H⁺ ⇌ [NbOCl₂(OH)(H₂O)₂] + H₂O.", "ωB97M-V": -1.2, "PBE0-D3(BJ)": -1.9, "r²SCAN-D4": -2.3, "CCSD(T)": 1.5}, {"member": "Mo", "note": "[MoOCl(OH)₂(H₂O)₂] + Cl⁻ + H⁺ ⇌ [MoOCl₂(OH)(H₂O)₂] + H₂O.", "ωB97M-V": -0.5, "PBE0-D3(BJ)": -0.5, "r²SCAN-D4": -2.0}, {"member": "Ta", "note": "[TaCl(OH)₄(H₂O)] + Cl⁻ + H⁺ ⇌ [TaCl₂(OH)₃(H₂O)] + H₂O.", "ωB97M-V": -4.3, "PBE0-D3(BJ)": -4.5, "r²SCAN-D4": -5.8, "CCSD(T)": -2.5}, {"member": "W", "note": "[WOCl(OH)₂(H₂O)₂] + Cl⁻ + H⁺ ⇌ [WOCl₂(OH)(H₂O)₂] + H₂O.", "ωB97M-V": 1.2, "PBE0-D3(BJ)": 1.7, "r²SCAN-D4": 0.3}], "agreement": {"margin": 0.5, "all methods": {"on_each_member's_sign": {"agree": 2, "disagree": 1, "too_close_to_tell": 2}, "on_each_pair's_order": {"agree": 8, "disagree": 1, "too_close_to_tell": 1}}, "PBE0-D3(BJ) against ωB97M-V": {"on_each_member's_sign": {"agree": 4, "disagree": 0, "too_close_to_tell": 1}, "on_each_pair's_order": {"agree": 10, "disagree": 0}, "mean_difference": -0.18, "mean_absolute_difference_as_percent_of_the_mean_size": 19.0, "mean_absolute_difference_in_changes_between_members_as_percent_of_their_mean_size": 21.8}, "r²SCAN-D4 against ωB97M-V": {"on_each_member's_sign": {"agree": 3, "disagree": 0, "too_close_to_tell": 2}, "on_each_pair's_order": {"agree": 9, "disagree": 0, "too_close_to_tell": 1}, "mean_difference": -1.1, "mean_absolute_difference_as_percent_of_the_mean_size": 55.0, "mean_absolute_difference_in_changes_between_members_as_percent_of_their_mean_size": 19.5}, "CCSD(T) against ωB97M-V": {"on_each_member's_sign": {"agree": 2, "disagree": 1}, "on_each_pair's_order": {"agree": 2, "disagree": 1}, "mean_difference": 0.7, "mean_absolute_difference_as_percent_of_the_mean_size": 83.1, "mean_absolute_difference_in_changes_between_members_as_percent_of_their_mean_size": 164.5}}}, {"quantity": "log₁₀ K of exchange, with no outer waters", "methods_and_checks": ["Single points in def2-TZVPD and SMD water, with any CCSD(T) in a local approximation (DLPNO) and near its basis limit, on B3LYP-D4's structures and vibrations of the lowest forms that a learned potential proposed, at 25 °C. Each species' form was chosen by ωB97M-V, allowing for outer waters, and so needn't be its lowest without them, or in another method. We found too few measured constants of this sort to check it. As a rough guide, this is the check of our binding constants. Against 553 binding constants that were measured, or follow from measured constants, ωB97M-V's values with no outer waters were 9.3 powers of ten off on average (185% of their mean size), with a mean error of +9.3.", {"for": ["V", "Nb", "Ta"], "about": "The local approximation can err more for a metal's oxo ions than for other species. On seven such reactions it was within 0.04 eV of canonical CCSD(T) for four, and off by 1.0, 2.2 and 2.3 powers of ten for the rest, the last being for HMnO₄'s pKa with no outer waters, which it puts at −2.0 against the canonical −4.3 (about 50% off)."}], "members": [{"member": "V", "note": "[VO₂Cl(H₂O)₃] + Cl⁻ + H⁺ ⇌ [VOCl₂(OH)(H₂O)₂] + H₂O. Its record lists a doubt.", "ωB97M-V": 2.2, "PBE0-D3(BJ)": 6.3, "r²SCAN-D4": 5.5, "LC-ωPBE-D3(BJ)": 5.2, "CCSD(T)": 1.4}, {"member": "Nb", "note": "[NbOCl(OH)₂(H₂O)₂] + Cl⁻ + H⁺ ⇌ [NbOCl₂(OH)(H₂O)₂] + H₂O.", "ωB97M-V": 3.3, "PBE0-D3(BJ)": 6.9, "r²SCAN-D4": 5.5, "LC-ωPBE-D3(BJ)": 6.6, "CCSD(T)": 7.5}, {"member": "Mo", "note": "[MoOCl(OH)₂(H₂O)₂] + Cl⁻ + H⁺ ⇌ [MoOCl₂(OH)(H₂O)₂] + H₂O.", "ωB97M-V": 4.7, "PBE0-D3(BJ)": 7.9, "r²SCAN-D4": 6.3, "LC-ωPBE-D3(BJ)": 7.9}, {"member": "Ta", "note": "[TaCl(OH)₄(H₂O)] + Cl⁻ + H⁺ ⇌ [TaCl₂(OH)₃(H₂O)] + H₂O.", "ωB97M-V": 2.3, "PBE0-D3(BJ)": 5.8, "r²SCAN-D4": 4.3, "LC-ωPBE-D3(BJ)": 5.8, "CCSD(T)": 5.8}, {"member": "W", "note": "[WOCl(OH)₂(H₂O)₂] + Cl⁻ + H⁺ ⇌ [WOCl₂(OH)(H₂O)₂] + H₂O.", "ωB97M-V": 4.8, "PBE0-D3(BJ)": 8.1, "r²SCAN-D4": 6.6, "LC-ωPBE-D3(BJ)": 8.1}], "agreement": {"margin": 0.5, "all methods": {"on_each_member's_sign": {"agree": 5, "disagree": 0}, "on_each_pair's_order": {"agree": 7, "disagree": 1, "too_close_to_tell": 2}}, "PBE0-D3(BJ) against ωB97M-V": {"on_each_member's_sign": {"agree": 5, "disagree": 0}, "on_each_pair's_order": {"agree": 8, "disagree": 0, "too_close_to_tell": 2}, "mean_difference": 3.54, "mean_absolute_difference_as_percent_of_the_mean_size": 102.3, "mean_absolute_difference_in_changes_between_members_as_percent_of_their_mean_size": 27.6}, "r²SCAN-D4 against ωB97M-V": {"on_each_member's_sign": {"agree": 5, "disagree": 0}, "on_each_pair's_order": {"agree": 7, "disagree": 0, "too_close_to_tell": 3}, "mean_difference": 2.18, "mean_absolute_difference_as_percent_of_the_mean_size": 63.0, "mean_absolute_difference_in_changes_between_members_as_percent_of_their_mean_size": 50.0}, "LC-ωPBE-D3(BJ) against ωB97M-V": {"on_each_member's_sign": {"agree": 5, "disagree": 0}, "on_each_pair's_order": {"agree": 8, "disagree": 0, "too_close_to_tell": 2}, "mean_difference": 3.26, "mean_absolute_difference_as_percent_of_the_mean_size": 94.2, "mean_absolute_difference_in_changes_between_members_as_percent_of_their_mean_size": 14.5}, "CCSD(T) against ωB97M-V": {"on_each_member's_sign": {"agree": 3, "disagree": 0}, "on_each_pair's_order": {"agree": 2, "disagree": 0, "too_close_to_tell": 1}, "mean_difference": 2.3, "mean_absolute_difference_as_percent_of_the_mean_size": 109.0, "mean_absolute_difference_in_changes_between_members_as_percent_of_their_mean_size": 454.5}}}, {"quantity": "the product's shortest bond from the centre to that ligand, in Å", "methods_and_checks": ["B3LYP-D4 in C-PCM water, with no outer waters. Each species' form was chosen by ωB97M-V, allowing for outer waters, and so needn't be its lowest without them, or in another method."], "members": [{"member": "V", "note": "In [VOCl₂(OH)(H₂O)₂].", "B3LYP-D4": 2.31}, {"member": "Nb", "note": "In [NbOCl₂(OH)(H₂O)₂].", "B3LYP-D4": 2.419}, {"member": "Mo", "note": "In [MoOCl₂(OH)(H₂O)₂].", "B3LYP-D4": 2.358}, {"member": "Ta", "note": "In [TaCl₂(OH)₃(H₂O)].", "B3LYP-D4": 2.452}, {"member": "W", "note": "In [WOCl₂(OH)(H₂O)₂].", "B3LYP-D4": 2.367}]}]}